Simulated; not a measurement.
{"formula": "RhBO3", "space_group": "R-3c", "property": "elastic stiffness", "method": {"name": "r²SCAN, from the stresses under strains of about 1% with the atoms relaxed, at 0 K", "program": "dft", "known_error": "In our tests of r²SCAN on semiconductors and insulators without moments, the bulk modulus was typically 6% from the measured one (167 crystals), and the shear modulus 4%, mostly too high (57)."}, "notes": ["The constants are the independent ones, in Voigt's notation, with x along a and y in the plane of a and b.", "The first three moduli are a polycrystal's, as Hill's means of Reuss's and Voigt's bounds, and they give the sound speeds and the Debye temperature. The hydrostatic bulk modulus is a single crystal's, in the limit of zero pressure. The minimum conductivity is Cahill's estimate of what vibrations alone would carry in the same solid fully disordered, at high temperature, and isn't the crystal's.", "An elastically stable crystal can still have unstable vibrations.", "The remaining notes are on the crystal's structure and ground state.", "In our tests on compounds of Rh, Ir, Pd, Pt or Au with oxygen or a halogen, the gap in r²SCAN was typically 30 to 50% narrower than HSE06's, which may itself be too wide."], "values": {"bulk_modulus_GPa": 231, "shear_modulus_GPa": 118, "young_modulus_GPa": 303, "poisson_ratio": 0.28, "elastically_stable": true, "elastic_constants_GPa": {"C11": 467, "C12": 171, "C13": 163, "C33": 252, "C44": 133, "C14": 50.4}, "density_g_per_cm3": 5.96, "hydrostatic_bulk_modulus_GPa": 219, "bulk_modulus_bounds_GPa": [219, 242], "shear_modulus_bounds_GPa": [108, 129], "universal_anisotropy_index": 1.1, "bulk_over_shear_modulus": 1.95, "young_moduli_along_x_y_z_GPa": [322, 322, 168], "linear_compressibilities_along_x_y_z_per_TPa": [0.82, 0.82, 2.91], "longitudinal_sound_speed_km_per_s": 8.08, "transverse_sound_speed_km_per_s": 4.46, "mean_sound_speed_km_per_s": 4.97, "debye_temperature_K": 711, "minimum_lattice_thermal_conductivity_W_per_m_K": 2.2}, "structure": {"cell": {"a": 4.651, "c": 14.433}, "sites": [["Rh", "6b", 0, 0, 0], ["B", "6a", 0, 0, 0.25], ["O", "18e", 0.295, 0, 0.25]], "relaxed_in": "r²SCAN", "starting_structure": "a calculated one from the Materials Cloud three-dimensional crystals database, as copied in the data set Massive Atomic Diversity"}, "ground_state": {"method": "r²SCAN", "program": "dft", "energy_above_hull_meV_per_atom": 0, "magnetic_order": "none"}, "run_times": {"this_property": ["r²SCAN relaxation in a fixed cell for the elastic constants, 4 runs (10 atoms, 200 k-points, 5 steps): 9 to 17 s each on 16 vCPUs, summing to 52 s."]}}